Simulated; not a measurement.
{"formula": "Sc12InAl3", "space_group": "P4/mmm", "property": "a calculation that gave no result", "of": {"calculation": "magnetocrystalline anisotropy", "settings": {"functional": "r2SCAN", "self-consistent": false}}, "method": {"name": "magnetocrystalline anisotropy, for the crystal as relaxed in r²SCAN", "program": "dft"}, "notes": ["The remaining notes are on the crystal's structure and ground state.", "r²SCAN can give a metal moments that are too large, or that the real one lacks, and can choose the wrong order."], "structure": {"cell": {"a": 4.464, "c": 17.841}, "sites": [["Sc", "1a", 0, 0, 0], ["Sc", "1b", 0, 0, 0.5], ["Sc", "2g", 0, 0, 0.2516], ["Sc", "4i", 0, 0.5, 0.1286], ["Sc", "4i", 0, 0.5, 0.3761], ["In", "1c", 0.5, 0.5, 0], ["Al", "1d", 0.5, 0.5, 0.5], ["Al", "2h", 0.5, 0.5, 0.2516]], "relaxed_in": "r²SCAN", "starting_structure": "a calculated one from the Alexandria database"}, "ground_state": {"method": "r²SCAN", "program": "dft", "energy_above_hull_meV_per_atom": 31, "magnetic_order": "ferromagnetic"}, "notes_on_the_results": {"notes": ["The anisotropy is not settled, since the spins' response to spin–orbit coupling could not be solved."]}, "run_times": {"this_calculation": ["r²SCAN single point with force-theorem magnetic anisotropy, stopped by an error (16 atoms, 144 k-points, spin-polarised): 61 s on 16 vCPUs (AMD EPYC)."]}}